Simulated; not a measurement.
{"material": "amorphous Hf₅₂Si₄₈ oxide", "family": "amorphous high-κ oxides", "design": {"base": "Hf", "second": "Si", "second_percent": 48, "third": null, "third_percent": 0, "fourth": null, "fourth_percent": 0, "nitrogen": 0}, "nominal_atomic_percent": {"Hf": 17.33, "O": 66.67, "Si": 16.0}, "method": "One cell of this glass, which learned potentials quenched from the melt and DFT then relaxed. One cell's values scatter about the glass's. Springs kept the hot anions from pairing. So fast a quench leaves more disorder than a real glass has, and the composition may really crystallise or unmix. VASP then calculated the cells in r²SCAN+rVV10 at one k-point, without spin. A cell counts as relaxed if no force is over 0.15 eV/Å. A learned potential proposes how the ions follow a strain or a field, and directions in which it slides are pinned. That can leave one cell's modulus a fifth too high. The moduli are Voigt's averages, an upper bound. Neighbours are counted within 1.32 times the cation's usual distance to its three nearest anions, and their means are over the cations. The mean bond length averages each kind of bond's median. The formation energy is from the elements' crystals and molecules, whose runs had their own cutoff and k-meshes, with no correction. The electrons' responses are plain r²SCAN's. The spectrum is of independent electrons on a finer mesh, with the empty bands raised by HSE06's shift. Tauc's line is fitted where α is 30,000 to 200,000 per cm, and no gap is given where it ends well below the cells' lowest transitions. The index is at 633 nm, from ε∞ in a finite field, with that spectrum's dispersion.", "check_against_measurements": {"summary": "Against measurements on dense films and bulk glasses of oxides and oxynitrides, this method's mean error, and its root-mean-square error in a change, were: density 1% low and 5% (45 cases); Young's modulus 18% low and 21% (29 cases); index 1% high and 3% (34 cases); dielectric constant κ 3% low and 37% (76 cases); Tauc gap 13% low and 23% (31 cases, and 1 with no value). Over amorphous materials of all sorts, they were 1% high and 2% for 50 bond lengths, and 1% high and 13% for 53 coordination numbers. No formation energy or thermal conductivity was compared.", "properties": {"density": {"bar": "met", "least_change_taken_as_resolved": "12%"}, "Young's modulus": {"bar": "missed, with an error in a change of 21% (23% among films), against a bar of 11% and 64% for predicting no change", "least_change_taken_as_resolved": "26%"}, "refractive index": {"bar": "missed, with an error in a change of 4.1% among films, against a bar of 3.5% and 19% for predicting no change", "least_change_taken_as_resolved": "7%"}, "dielectric constant κ": {"bar": "missed, with an error in a change of 37% (45% among films), against a bar of 15% and 90% for predicting no change", "least_change_taken_as_resolved": "57%"}, "Tauc gap": {"bar": "missed, with an error in a change of 23%, against a bar of 9% and 39% for predicting no change", "least_change_taken_as_resolved": "26%"}, "mean bond length": {"bar": "missed, with an error in a change of 2.7% among films, against a bar of 2% and 22% for predicting no change", "least_change_taken_as_resolved": "4%"}, "mean coordination number": {"bar": "missed, with an error in a change of 13% (15% among films), against a bar of 10% and 69% for predicting no change", "least_change_taken_as_resolved": "17%"}}}, "atoms_in_the_cell": {"Hf": 18, "O": 68, "Si": 16}, "density_g_per_cm3": 6.038, "youngs_modulus_gpa": 116.789, "mean_coordination": 5.294, "mean_bond_length_angstrom": 1.938, "formation_energy_ev_per_atom": -3.341, "bulk_modulus_gpa": 84.329, "shear_modulus_gpa": 46.009, "failures": [], "structure_from_the_learned_potential": {"cubic_cell_side_angstrom": 10.974, "positions_angstrom": {"Hf": [[9.93, 7.843, 6.317], [1.647, 9.804, 0.292], [6.233, 9.602, 6.607], [1.954, 10.89, 3.237], [1.095, 2.65, 8.138], [4.237, 0.946, 7.618], [3.036, 5.384, 3.394], [9.773, 8.782, 2.614], [3.566, 4.934, 9.786], [6.926, 6.469, 7.137], [9.465, 7.143, 10.509], [4.02, 8.249, 8.734], [4.293, 8.196, 1.114], [2.47, 5.949, 6.697], [6.33, 4.28, 1.75], [10.824, 4.788, 5.13], [6.081, 7.932, 3.806], [10.067, 1.841, 5.596]], "O": [[2.944, 9.414, 2.011], [0.563, 0.43, 4.784], [0.175, 2.951, 9.809], [10.122, 8.52, 4.514], [6.062, 9.025, 1.793], [4.973, 1.25, 9.921], [8.217, 10.326, 2.427], [7.926, 5.52, 1.259], [3.316, 9.061, 10.421], [2.929, 6.533, 8.693], [7.425, 4.964, 3.569], [7.722, 6.567, 9.45], [3.325, 6.496, 0.31], [0.857, 7.714, 0.034], [8.73, 5.888, 5.987], [10.797, 3.566, 1.376], [4.712, 4.509, 2.709], [7.062, 9.664, 4.637], [4.603, 7.093, 2.761], [5.628, 5.168, 0.055], [0.374, 0.989, 7.126], [0.175, 9.552, 6.982], [8.026, 8.265, 6.85], [1.477, 5.052, 10.85], [7.03, 10.922, 7.768], [8.794, 0.695, 4.561], [0.392, 6.419, 6.452], [10.009, 5.281, 10.36], [10.056, 8.188, 8.793], [8.953, 3.514, 5.112], [6.309, 0.943, 3.47], [1.846, 4.798, 5.022], [6.707, 4.408, 6.216], [6.805, 10.922, 0.202], [4.666, 8.972, 5.058], [6.451, 2.508, 0.842], [4.938, 2.829, 7.451], [5.055, 2.838, 4.831], [0.034, 3.498, 6.692], [9.871, 7.038, 1.612], [9.885, 5.592, 3.576], [4.61, 10.033, 7.997], [2.151, 3.814, 2.57], [3.648, 0.813, 3.728], [8.806, 1.802, 7.165], [6.267, 6.795, 5.329], [7.982, 7.502, 3.109], [5.31, 0.486, 5.851], [3.473, 3.2, 10.765], [5.679, 7.922, 7.623], [2.91, 8.133, 6.957], [1.097, 1.392, 2.304], [5.51, 5.579, 8.644], [2.864, 7.015, 4.814], [2.407, 4.21, 8.143], [0.08, 3.015, 4.01], [0.764, 10.18, 9.555], [2.69, 0.588, 0.364], [7.602, 1.755, 9.525], [2.704, 1.52, 8.915], [0.377, 9.801, 1.976], [8.497, 8.826, 0.464], [5.473, 7.68, 10.325], [4.204, 5.049, 6.113], [2.669, 0.417, 6.569], [1.727, 6.464, 2.279], [2.001, 9.574, 5.009], [9.353, 10.772, 8.816]], "Si": [[5.012, 1.255, 4.441], [1.707, 6.489, 0.688], [8.708, 6.088, 2.576], [7.582, 0.018, 3.846], [6.472, 1.436, 10.629], [1.202, 10.788, 6.178], [3.405, 1.648, 10.404], [3.157, 8.485, 5.386], [0.815, 2.95, 2.557], [8.236, 0.871, 8.297], [6.211, 6.253, 9.968], [0.059, 4.153, 10.868], [5.149, 3.761, 6.172], [10.561, 9.746, 8.586], [7.909, 4.693, 5.102], [7.346, 9.745, 1.1]]}}, "structure_relaxed_by_dft": {"cubic_cell_side_angstrom": 10.932, "positions_angstrom": {"Hf": [[9.913, 7.8, 6.364], [1.611, 9.792, 0.303], [6.172, 9.551, 6.567], [1.937, 10.87, 3.229], [1.233, 2.517, 8.004], [4.338, 0.959, 7.659], [3.015, 5.365, 3.368], [9.767, 8.718, 2.657], [3.563, 4.891, 9.749], [6.927, 6.464, 7.173], [9.494, 7.097, 10.459], [3.988, 8.177, 8.722], [4.251, 8.151, 1.134], [2.454, 5.891, 6.69], [6.314, 4.255, 1.767], [10.812, 4.751, 5.111], [6.079, 7.874, 3.786], [9.988, 1.83, 5.563]], "O": [[2.911, 9.355, 2.043], [0.57, 0.456, 4.775], [0.284, 2.902, 9.659], [10.129, 8.493, 4.554], [6.034, 8.976, 1.782], [5.013, 1.24, 9.932], [8.199, 10.237, 2.399], [7.909, 5.506, 1.224], [3.253, 9.004, 10.395], [2.863, 6.484, 8.699], [7.387, 4.98, 3.555], [7.701, 6.539, 9.395], [3.311, 6.452, 0.307], [0.813, 7.657, 10.909], [8.726, 5.914, 5.997], [10.713, 3.502, 1.278], [4.687, 4.456, 2.709], [7.034, 9.628, 4.621], [4.591, 7.029, 2.761], [5.609, 5.136, 0.075], [0.212, 0.923, 7.137], [0.265, 9.504, 6.984], [7.993, 8.3, 6.845], [1.471, 5.003, 10.779], [6.688, 0.091, 7.826], [8.781, 0.695, 4.455], [0.402, 6.355, 6.448], [9.967, 5.216, 10.228], [10.034, 8.152, 8.708], [8.917, 3.54, 5.114], [6.273, 0.93, 3.435], [1.874, 4.742, 4.997], [6.708, 4.435, 6.225], [6.848, 10.853, 0.179], [4.681, 8.876, 5.066], [6.493, 2.475, 0.899], [4.958, 2.863, 7.448], [5.085, 2.848, 4.822], [0.092, 3.413, 6.624], [9.882, 6.989, 1.607], [9.844, 5.563, 3.572], [4.393, 9.931, 7.852], [2.083, 3.841, 2.502], [3.616, 0.879, 3.668], [8.609, 1.749, 7.028], [6.316, 6.789, 5.331], [7.982, 7.482, 3.078], [5.214, 0.465, 5.8], [3.507, 3.188, 10.787], [5.666, 7.906, 7.623], [2.913, 7.999, 6.933], [1.065, 1.377, 2.255], [5.458, 5.586, 8.634], [2.767, 7.022, 4.741], [2.468, 4.157, 8.068], [0.038, 3.003, 3.949], [0.598, 10.237, 9.609], [2.741, 0.555, 0.446], [7.631, 1.787, 9.51], [2.778, 1.469, 8.97], [0.384, 9.752, 1.997], [8.465, 8.719, 0.424], [5.461, 7.662, 10.318], [4.22, 5.08, 6.054], [2.562, 0.794, 6.628], [1.711, 6.476, 2.25], [2.126, 9.677, 5.115], [9.132, 10.627, 8.618]], "Si": [[4.979, 1.276, 4.405], [1.684, 6.443, 0.657], [8.699, 6.06, 2.54], [7.55, 0.005, 3.791], [6.52, 1.428, 10.626], [1.222, 10.824, 6.19], [3.45, 1.631, 10.451], [3.152, 8.434, 5.386], [0.767, 2.939, 2.494], [8.07, 0.873, 8.219], [6.201, 6.234, 9.965], [0.067, 4.083, 10.727], [5.159, 3.784, 6.152], [10.473, 9.747, 8.522], [7.893, 4.737, 5.095], [7.337, 9.651, 1.072]]}}, "run_times": ["melt and quench on the learned potential PET-MAD-S 1.6 (with VASP's single points, to correct its pressure), 4 runs (99 atoms): 6,140 to 6,801 s each on 4 vCPUs (AMD EPYC, Intel Xeon).", "r²SCAN+rVV10 relaxation in VASP, 6 runs (99 to 102 atoms): 337 to 802 s each on 16 vCPUs (AMD EPYC, Intel Xeon).", "r²SCAN response to a field in VASP, 4 runs (99 to 102 atoms): 1,371 to 2,263 s each on 16 vCPUs (AMD EPYC, Intel Xeon).", "r²SCAN+rVV10 force constants in VASP, 4 runs (99 to 102 atoms): 506 to 2,934 s each on 16 vCPUs (AMD EPYC, Intel Xeon).", "r²SCAN+rVV10 elastic constants in VASP, 6 runs (99 to 102 atoms): 778 to 1,465 s each on 16 vCPUs (AMD EPYC, Intel Xeon).", "HSE06 levels in VASP, 4 runs (99 to 102 atoms): 121 to 288 s each on 16 vCPUs (AMD EPYC, Intel Xeon).", "r²SCAN optical spectrum in VASP, 4 runs (99 to 102 atoms): 533 to 899 s each on 16 vCPUs (AMD EPYC, Intel Xeon).", "r²SCAN response to a field in VASP (again, by damped steps, as the Born charges had missed their sum rule) (99 atoms): 1,471 s on 16 vCPUs (Intel Xeon).", "melt and quench on the learned potential PET-MAD-S 1.6, 2 runs (102 atoms): 4,410 to 4,995 s each on 4 vCPUs (AMD EPYC, Intel Xeon)."]}